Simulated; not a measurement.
{"formula": "Hf2ZrC3", "space_group": "P-3m1", "property": "vacancy", "of": {"defect": "C vacancy", "site": ["C", "2d", "1/3", "2/3", 0.8301], "charge": 0}, "method": {"name": "r²SCAN supercell, relaxed in a fixed cell", "program": "dft", "known_error": "In 25 pure metals the vacancy's energy was 0.3 eV from the measured one on average and up to 1.1 eV off; no alloy or metallic compound was checked, and of magnetic compounds only two oxides, whose O vacancies were 0.3 and 0.9 eV too high."}, "notes": ["It is in a supercell of 54 atoms that repeats every 9.9 Å.", "In the compound the chemical potential of C is at most its element's, and wherever it is lower, the vacancy costs less by as much.", "An element's sites are numbered in the order in which the structure lists them.", "The values leave out spin–orbit coupling."], "structure": {"cell": {"a": 3.298, "c": 8.08}, "sites": [["Hf", "2d", "1/3", "2/3", 0.3346], ["Zr", "1a", 0, 0, 0], ["C", "1b", 0, 0, 0.5], ["C", "2d", "1/3", "2/3", 0.8301]], "relaxed_in": "r²SCAN", "starting_structure": "a calculated one from the Open Quantum Materials Database"}, "values": {"formation_energy_with_its_atom_put_in_its_element_eV": 1.22, "the_same_with_no_atom_moved_eV": 1.98, "element_as": "graphite (space group P6_3/mmc)", "change_of_net_moment_muB": 0.0}, "ground_state": {"method": "r²SCAN", "program": "dft", "energy_above_hull_meV_per_atom": 3, "magnetic_order": "none"}, "notes_on_the_results": {"notes": ["Of the sites that DFT relaxed, the cheapest is C2.", "Relaxing moves the nearest atoms: 3 Hf by 0.10 Å outwards; 3 Zr by 0.09 Å outwards.", "A learned potential (PET-OMat) gave DFT its first guesses, and found no other low minimum by pushing the atoms around this vacancy. Also relaxed: C1, 0.07 eV higher (its largest move is Hf's 0.10 Å)."]}, "run_times": {"this_property": ["The learned potential PET-OMat, relaxations of a supercell with a vacancy (53 atoms, 2 defect positions): 30 s on 16 vCPUs (AMD EPYC).", "r²SCAN relaxation in a fixed cell (53 atoms, 3×3×3 k-mesh, 4 steps): 2.0 min on 4 vCPUs (Intel Xeon Platinum 8488C).", "r²SCAN relaxation in a fixed cell (53 atoms, 3×3×3 k-mesh, 4 steps): 4 s on one H100 GPU.", "r²SCAN relaxation in a fixed cell (54 atoms, 3×3×3 k-mesh, 4 steps): 20 s on 16 vCPUs (AMD EPYC).", "r²SCAN single point, 5 runs: from 4 s (6 atoms, 243 k-points) to 3.9 min (53 atoms, 3×3×3 k-mesh, spin-polarised) on 4 vCPUs, summing to 9.7 min.", "r²SCAN single point, 4 runs (53 atoms): from 21 s (3×3×3 k-mesh) to 46 s (6×6×6 k-mesh) on 16 vCPUs, summing to 2.4 min.", "r²SCAN single point (53 atoms, 6×6×6 k-mesh): 5 s on one H100 GPU.", "Together these used 98 vCPU-minutes and 9 s of an H100.", "Its runs, timed or not, include those on the perfect crystal, but not any shared ones behind its element's energy."]}}